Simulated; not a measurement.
{"formula": "Ni", "space_group": "Fm-3m", "property": "the elastic constants, and the bulk, shear and Young's moduli", "method": {"name": "small strains, starting from the crystal as relaxed in vdW-DF2", "program": "VASP 6.6.1", "run_in": "vdW-DF2", "as_run": ["VASP strained the relaxed crystal, in vdW-DF2."], "in_general": "The cell is strained slightly along each independent direction, its atoms are relaxed, and the elastic constants are read from the stresses, in the ground state's own method and magnetic order. The moduli are Hill's means for a dense polycrystal at 0 K. They say how a perfect crystal gives at first, and nothing of when it yields or breaks. Our DFT code, VASP or ABINIT gives the forces and stresses, and our own scripts fit the constants to them. Outside our DFT code they also relax the atoms, and they correct VASP's stress for its cutoff."}, "notes": ["VASP strained the relaxed crystal, in vdW-DF2."], "structure": {"cell": {"a": 3.614}, "sites": [["Ni", "4a", 0, 0, 0]], "relaxed_in": "vdW-DF2", "starting_structure": "a measured one from the Crystallography Open Database"}, "values": {"bulk_modulus_in_GPa": 156, "shear_modulus_in_GPa": 70, "Young's_modulus_in_GPa": 182}, "notes_on_the_results": {"notes": ["Elastic constants in GPa (atoms relaxed under strains of about 2%): C₁₁ = 218, C₁₂ = 126, C₄₄ = 92.2.", "A polycrystal, by Hill's mean: bulk modulus 156 GPa, shear modulus 69.7 GPa, Young's modulus 182 GPa, Poisson's ratio 0.31."]}, "run_times": {"this_calculation": ["The learned potential PET-OMat, finite-difference Hessian to precondition DFT's relaxation, 3 runs (1 atom): 1 to 2 s each on 4 vCPUs (Intel Xeon), summing to 5 s.", "VASP, vdW-DF2 relaxation in a fixed cell for the elastic constants, 3 runs (1 atom, 32×32×32 k-mesh, spin-polarised, 1 step): 47 s to 2.6 min each on 16 vCPUs (AMD EPYC), summing to 5.9 min.", "Together these used 95 vCPU-minutes."]}}